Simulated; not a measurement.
{"formula": "Ca4Se3S", "space_group": "P2/c", "property": "lattice thermal conductivity", "of": {"temperature_K": 300}, "method": {"name": "the phonons' Boltzmann equation with three-phonon, four-phonon and isotope scattering, and wave-like tunnelling between branches, on forces from r²SCAN+rVV10", "program": "The DFT code, phono3py 4.13 and FourPhonon 1.3, with our own scripts for the force constants", "known_error": "In our test of r²SCAN near 300 K on 44 crystals that are bonded in three dimensions, it lay typically 13% above single crystals' measured values and 50% above polycrystals', and one in ten was off by a factor of 2."}, "notes": ["Se and S are ordered here on sites with like surroundings, over which a real sample may mix them at random. The conductivity is the ordered model's. Scattering by disorder is left out, so the disordered alloy's may be several times lower, above all where it mixes unlike masses.", "The conductivity is a mean over directions, for the perfect lattice as it is at 0 K, whether or not that survives to this temperature.", "The force constants were fitted to the forces in 86 randomly displaced supercells, with Born charges found by perturbation theory with r²SCAN.", "The strongest bonds set the cubic forces' share, which says little of a loosely held atom.", "The carriers' medians are weighted by the heat that each mode carries, and that of the free path needn't be the product of the other two. These medians follow whichever modes still carry the heat, so more scattering can raise them.", "Branches are counted from the lowest at each wavevector.", "The phonons' mesh has 567 wavevectors, and a listed mode's share of the heat is that of all its equivalent wavevectors together. The modes nearest Γ also stand for the longer waves that the mesh misses, so their shares, and those of the lowest frequencies, depend on the mesh.", "Tunnelling between branches is in the conductivity, and is left out of the shares of the heat and of the medians.", "This cell is nearly made up of copies of a smaller one, whose branches it folds together, so tunnelling's share isn't settled. In our test, on structures that a learned potential relaxed and with its forces, practically pure MgO, Si and AlN in cells of 16 to 64 atoms got 11 to 25% less conductivity than in their own cells, and up to 22% of it counted as tunnelling, against under 1%.", "An element's sites are numbered in the order in which the structure lists them.", "Wavevectors q are in the reciprocal axes of the conventional cell.", "The remaining notes are on the crystal's structure and ground state.", "The gap in r²SCAN+rVV10 is typically 20 to 30% too narrow, by our tests."], "values": {"conductivity_W_per_m_K": 9.1, "conductivity_by_axis_W_per_m_K": {"a": 9.2, "b": 8.9, "c": 9.5}, "principal_conductivities_W_per_m_K": [8.6, 8.9, 9.7], "isotopically_pure_conductivity_W_per_m_K": 9.5, "conductivity_in_100_nm_grains_W_per_m_K": 5.2, "conductivity_by_axis_within_one_100_nm_grain_W_per_m_K": {"a": 5.2, "b": 4.9, "c": 5.4}, "frequency_below_which_heat_is_carried_in_100_nm_grains_cm-1": {"50%": 84, "90%": 145}, "percent_of_heat_by_the_lowest_three_branches_in_100_nm_grains": 52, "lattice_thermal_diffusivity_mm2_per_s": 5.8, "isochoric_heat_capacity_MJ_per_m3_K": 1.56, "heat_carriers": {"median_free_path_nm": 55, "median_speed_km_per_s": 2.7, "median_lifetime_ps": 21, "percent_of_heat_capacity_that_carries_half_the_heat": 1.5}, "frequency_below_which_heat_is_carried_cm-1": {"50%": 62, "90%": 124}, "percent_of_heat_by_frequency_cm-1": {"0 to 20": 12, "20 to 40": 20, "40 to 60": 16, "60 to 80": 17, "80 to 100": 15, "100 to 120": 9, "120 to 140": 5, "140 to 160": 2, "over 160": 5}, "percent_of_heat_by_branch": {"1": 37, "2": 15, "3": 17, "4": 5, "5": 4, "6": 2, "7 to 48": 19}, "modes_that_carry_the_most_heat": [{"branch": 1, "at": "q = (0, 1/7, 0)", "equivalent_wavevectors": 2, "frequency_cm-1": 17, "speed_km_per_s": 2.9, "lifetime_ps": 620, "percent_of_heat": 4.4}, {"branch": 1, "at": "q = (1/9, 0, −1/9)", "equivalent_wavevectors": 2, "frequency_cm-1": 18, "speed_km_per_s": 2.8, "lifetime_ps": 550, "percent_of_heat": 3.3}, {"branch": 2, "at": "q = (1/9, 0, −1/9)", "equivalent_wavevectors": 2, "frequency_cm-1": 18, "speed_km_per_s": 2.8, "lifetime_ps": 550, "percent_of_heat": 3.3}, {"branch": 3, "at": "q = (1/9, 0, 0)", "equivalent_wavevectors": 2, "frequency_cm-1": 29, "speed_km_per_s": 5.2, "lifetime_ps": 120, "percent_of_heat": 2.4}, {"branch": 3, "at": "q = (0, 0, 1/9)", "equivalent_wavevectors": 2, "frequency_cm-1": 28, "speed_km_per_s": 5.2, "lifetime_ps": 120, "percent_of_heat": 2.3}, {"branch": 1, "at": "q = (1/9, 1/7, 0)", "equivalent_wavevectors": 4, "frequency_cm-1": 23, "speed_km_per_s": 3.0, "lifetime_ps": 160, "percent_of_heat": 1.8}, {"branch": 1, "at": "q = (0, 1/7, 1/9)", "equivalent_wavevectors": 4, "frequency_cm-1": 23, "speed_km_per_s": 3.0, "lifetime_ps": 160, "percent_of_heat": 1.8}, {"branch": 1, "at": "q = (1/9, 1/7, 1/9)", "equivalent_wavevectors": 4, "frequency_cm-1": 30, "speed_km_per_s": 2.7, "lifetime_ps": 200, "percent_of_heat": 1.6}], "heat_capacity_weighted_anharmonic_linewidth_percent_of_frequency": 0.83, "cubic_forces_at_classical_thermal_displacements_percent_of_harmonic": 17, "four_phonon_percent_of_heat_carrying_phonons_scattering": 7, "tunnelling_percent_of_conductivity": null}, "structure": {"cell": {"a": 7.165, "b": 8.275, "c": 7.164, "beta": 109.47}, "sites": [["Ca", "4g", 0.2518, 0.129, 0.0043], ["Ca", "4g", 0.2572, 0.3789, 0.4986], ["Se", "2e", 0, 0.1258, 0.25], ["Se", "2e", 0, 0.6243, 0.25], ["Se", "2f", 0.5, 0.8742, 0.25], ["S", "2f", 0.5, 0.3762, 0.25]], "relaxed_in": "r²SCAN+rVV10", "starting_structure": "a calculated one from the Alexandria database"}, "ground_state": {"method": "r²SCAN+rVV10", "program": "dft", "energy_above_hull_meV_per_atom": 6, "magnetic_order": "none"}, "notes_on_the_results": {"notes": ["The direction of the lowest principal value lies 29° from the normal to b and c.", "The conductivity would be 9% higher without four-phonon scattering, and unchanged in the relaxation-time approximation.", "Our own correction for the longest sound waves, which phono3py's mesh samples poorly, gives 11% of the conductivity.", "The grains' walls are taken to scatter every phonon. The conductivity in grains includes 0.35 W/(m K) of tunnelling, which was calculated again with the walls' scattering added to the modes' widths. The values by axis within one grain include tunnelling.", "Tunnelling isn't calculated again for the mean values without four-phonon scattering and with one isotope of each element, but is held at 0.35 W/(m K).", "By the fitted force constants, the lowest optical mode at Γ is 91 cm⁻¹, with 67% of its kinetic energy on Se (26% on Se3 and 21% on Se2) and 30% on Ca (16% on Ca1 and 14% on Ca2); and the lowest mode of the waves that double the cell, at q = (0, 1/2, 0), is 55 cm⁻¹, with 66% of its kinetic energy on Se (31% on Se3 and 30% on Se1) and 32% on Ca (28% on Ca1). A mode can be low because its atoms are heavy, so these shares needn't show which atom is held most loosely.", "A separate calculation of its harmonic spectrum, by frozen waves, found no imaginary mode at its own wavevectors."]}, "run_times": {"this_property": ["Drawing of randomly displaced supercells: 1 s on 4 vCPUs (AMD EPYC).", "r²SCAN+rVV10 single point, 90 runs: from 6 s (48 atoms, 4 k-points) to 54 s (80 atoms, 4 k-points) on 16 vCPUs, summing to 34 min.", "r²SCAN DFPT permittivity and Born charges with their ground state (16 atoms, 40 k-points, further k-points of its own for the field's response): 85 s on 16 vCPUs (Intel Xeon).", "phono3py and FourPhonon, phonon Boltzmann transport with three-phonon scattering and randomly sampled four-phonon processes, after a fit of force constants to given forces (16 atoms, 567 three-phonon q-points): 13 min on 16 vCPUs (AMD EPYC).", "Together these used 13 vCPU-hours."]}}